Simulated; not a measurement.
{"step": "SiH3F* → SiH3* + F*", "face": "tetragonal MoSi₂(112)", "about": "Part of a network of reactions for the thermal atomic layer deposition of MoSi2 on itself. The slab was cut from the crystal at rev-vdW-DF2's lattice (a = 3.215, c = 7.867 Å), and is 8.3 Å thick, with its lowest 57% of atoms held and Si outermost. In rev-vdW-DF2 it had the lowest surface energy of 19 endings of 9 low-index faces that aren't polar, each in its smallest cell, at chemical potentials midway between those of the film's equilibria with its two neighbouring solids. In rev-vdW-DF2's tests of this slab with Cl, CO and an adatom, a finer k-mesh than the energies' moved an energy of adsorption by up to 0.02 eV (1.8%), a wider cell (where the site was the same) by 0.03 eV (2.3%), and more held layers by 0.09 eV (7.4%), where the percentages are of those energies' mean size. Its outer atoms shift off their symmetric places, in patterns that lie within 0.02 eV a cell of one another. The film is taken to be this form of the crystal, though it may grow in another, or be amorphous.", "method": "Plane-wave PAW DFT in our DFT code. rev-vdW-DF2 made the structures and vibrations, from starts that learned potentials proposed, and r²SCAN+rVV10, optB88-vdW and RPBE are single points on those structures. optB88-vdW is close kin to rev-vdW-DF2, so their agreement shows little, and RPBE has no dispersion, so it binds large fragments too weakly. A star marks what is adsorbed. Each fragment is alone in its cell on a clean face, where a film that grows is crowded and rough. Energies are electronic, with no zero-point energy unless they say so. The slab is Mo24Si60, with its lowest 48 atoms held, in a cell of 1.24 nm² by 25 Å, with a dipole correction. Its k-mesh is 2×2 shifted for structures and 3×3 for energies, which are extrapolated from a Gaussian smearing of 0.2 eV. Each energy had a search for lower electronic states. rev-vdW-DF2's also tested for a magnet, and the other methods have spin only where it found one. Wavenumbers are with the slab held still, so by the reduced mass the stretch of a bond to one of its atoms is too low, by up to about half where that atom is much the lighter. Reactants and products are each at their lowest found, and apart, from runs that aren't among those timed here. For a metal complex that any cycle doses, a whole silane, H2, O2, O3 and N2O, that is only among the forms in which it lands from the gas. Free molecules and solids were relaxed in rev-vdW-DF2 too, in cells and meshes of their own, and each method has one cutoff for them and the slab. Atoms count as bonded within 1.22 times the sum of their covalent radii plus 0.1 Å, and hollows of different stacking aren't told apart.", "search": "The learned potential PET-MAD began 18 scans and 40 guesses with the bonds half made, and refined the lowest, which it also tried at 24 other places. Another learned potential climbed from 32 copies of the lowest tops. DFT tried 3 of the lowest paths, and a lower one may exist. Moves between sites and conformers are taken to be faster than the step. One calculator jumped between all these structures, which is the likely cause of any warning on its trajectory's energy.", "known_errors": ["Against 15 barriers of small molecules on Ru, Rh, Ir and NiAl, derived from measurements (three are those of functionals that match molecular beams, one of them RPBE), the mean absolute error was 0.41 eV (46% of the mean size) in rev-vdW-DF2, 0.50 (55%) in r²SCAN+rVV10, 0.35 (39%) in optB88-vdW and 0.16 (18%) in RPBE. On average rev-vdW-DF2 put the 7 from the gas 0.56 eV (77%) too low, the 5 splittings on the surface 0.29 eV (31%) too low and the 3 recombinations 0.28 eV (22%) too high. In rev-vdW-DF2, 29 differences between them of over 0.2 eV (0.87 on average) were 58% off, and 86% had the right sign. So rev-vdW-DF2 missed our pass mark (0.2 eV and 25%, with differences under 50% off and 85% right in sign). RPBE met it. Trends between faces are barely tested. No measured case had a halogen, a precursor or a large ligand, or was on Mo or a silicide.", "A random 162 steps were searched again on PET-MAD alone, about three times as hard and from another seed. In rev-vdW-DF2 its top was over 0.1 eV lower (about 14% of a typical barrier) in 24, and that much higher in 11. Only 10 of the lower ones were converged saddles that lead to the products, and those were at most 0.5 eV lower.", "As a test of the program alone, VASP made r²SCAN+rVV10 single points on the same structures for 1099 steps of smaller fragments without spin. Its barriers differed from our DFT code's by a mean 0.004 eV (0.6% of their mean size), and by at most 0.03."], "outcome": "The top is a saddle that was converged on DFT's forces, with a negative curvature along its mode. DFT relaxations from its two sides gave the structures before and after it. Those could stop at 0.05 eV/Å, so either may be a shelf and no true minimum.", "top_above_the_reactants_eV": {"rev-vdW-DF2": 0.67, "r²SCAN+rVV10": 0.71, "optB88-vdW": 0.72, "RPBE": 0.85, "range": "0.18 eV, 24% of their mean size (0.05 eV without RPBE)"}, "top_above_the_free_molecule_eV": {"rev-vdW-DF2": 0.38, "r²SCAN+rVV10": 0.41, "optB88-vdW": 0.39, "RPBE": 0.93, "range": "0.55 eV, 104% of their mean size (0.03 eV without RPBE)", "signs": "agree"}, "reaction_energy_eV": {"rev-vdW-DF2": -1.12, "r²SCAN+rVV10": -1.27, "optB88-vdW": -1.12, "RPBE": -1.16, "range": "0.15 eV, 13% of their mean size (0.15 eV without RPBE)", "signs": "agree"}, "rates": {"about": "By transition-state theory, at kT/h over the highest in free energy of the top and the two sides, with no tunnelling, diffusion or count of equivalent paths. Where two fragments meet, a constant is per site, and is to be multiplied by both coverages. The adsorbate's atoms vibrate harmonically on a rigid slab, with imaginary modes and those under 50 cm⁻¹ raised to that, which understates the entropy of what is loosely bound.", "°C": [200, 300, 400], "forward": {"rev-vdW-DF2_zero_point_change_to_the_top_eV": -0.03, "rev-vdW-DF2_prefactor_over_the_top_at_300_°C_per_s": "3.3e+11", "log10_rate_constant_per_s": {"rev-vdW-DF2": [4.8, 6.0, 6.8], "r²SCAN+rVV10": [4.3, 5.6, 6.5], "optB88-vdW": [4.2, 5.5, 6.4], "RPBE": [2.8, 4.4, 5.5], "range": [2.0, 1.6, 1.3], "range_without_RPBE": [0.6, 0.5, 0.4]}}, "backward": {"rev-vdW-DF2_zero_point_change_to_the_top_eV": 0.0, "rev-vdW-DF2_prefactor_over_the_top_at_300_°C_per_s": "1.6e+12", "log10_rate_constant_per_s": {"rev-vdW-DF2": [-6.8, -3.5, -1.1], "r²SCAN+rVV10": [-8.9, -5.2, -2.6], "optB88-vdW": [-7.3, -3.9, -1.5], "RPBE": [-9.1, -5.4, -2.8], "range": [2.3, 1.9, 1.7], "range_without_RPBE": [2.1, 1.7, 1.5]}}, "from_the_gas": {"about": "Of an ideal gas that is trapped at every collision, and then either leaves or takes this step, on 15 sites a nm².", "collisions_per_site_and_s_at_10_Pa": [11000.0, 10000.0, 9600.0], "log10_chance_per_collision": {"rev-vdW-DF2": [-7.5, -6.6, -6.0], "r²SCAN+rVV10": [-7.8, -6.9, -6.2], "optB88-vdW": [-7.6, -6.7, -6.0], "RPBE": [-13.3, -11.5, -10.1], "range": [5.8, 4.9, 4.1], "range_without_RPBE": [0.3, 0.3, 0.2]}}}, "in_rev-vdW-DF2": {"apart": {"SiH3F*": "no bond to the slab", "F*": "F to 1 Si", "SiH3*": "Si to 1 Si"}, "along_the_path": {"before": {"eV_against_the_top_on_the_structures_mesh": -0.62, "parting_F1–Si2_Å": 1.62, "bonded": "no bond to the slab"}, "top": {"eV_against_the_top_on_the_structures_mesh": 0.0, "parting_F1–Si2_Å": 1.85, "bonded": "F to 1 Si; Si to 1 Si"}, "after": {"eV_against_the_top_on_the_structures_mesh": -0.97, "parting_F1–Si2_Å": 3.49, "bonded": "F to 1 Si; Si to 1 Si"}}, "at_the_top": {"bonds_to_the_slab_Å": {"F1–Si(s)": [1.88], "Si2–Si(s)": [2.79]}, "own_bonds_Å": {"F1–Si2": 1.85, "Si2–H3": 1.49, "Si2–H4": 1.5, "Si2–H5": 1.49}, "bader_charge_e": -0.32, "bader_charges_e": {"F1": -0.92, "Si2": 2.52, "H3": -0.64, "H4": -0.64, "H5": -0.64}, "work_function_eV": {"clean": 4.58, "with_it": 4.47}, "largest_move_of_a_slab_atom_Å": 0.46, "wavenumbers_cm-1": "237i 53 97 120 198 238 340 568 648 850 887 987 2036 2157 2185", "structure_Å": "F1 0.00 0.00 1.77; Si2 0.09 -1.79 2.23; H3 -0.95 -1.53 3.26; H4 -0.23 -3.17 1.72; H5 1.47 -1.76 2.77; Si(s) -0.07 0.59 -0.01; Si(s) 0.85 -2.05 -0.45"}}, "notes": ["SiH3F* is taken as it lands from the gas, with no full bond from its Si to the slab. A form with one may be much lower, and may be the one in which it lands on another face."], "run_times": ["a search for a fragment's poses with the learned potential PET-MAD (89 atoms): 288 s on 16 vCPUs (AMD EPYC).", "a search for a step's saddles with the learned potential PET-MAD (89 atoms): 740 s on 16 vCPUs (AMD EPYC).", "rev-vdW-DF2 search for a saddle and its ends in our DFT code, with the learned potential PET-MAD choosing the steps, 2 runs (89 atoms): 640 to 929 s each on 16 vCPUs (AMD EPYC).", "rev-vdW-DF2 relaxation of a slab in our DFT code (84 atoms): 23 s on 16 vCPUs (AMD EPYC).", "rev-vdW-DF2 single point on a slab in our DFT code, with a search for lower electronic states, 3 runs (84 to 89 atoms): 16 to 286 s each on 16 vCPUs (AMD EPYC).", "r²SCAN+rVV10 single point on a slab in our DFT code, with a search for lower electronic states, 2 runs (84 to 89 atoms): 92 to 136 s each on 16 vCPUs (AMD EPYC).", "optB88-vdW single point on a slab in our DFT code, with a search for lower electronic states, 2 runs (84 to 89 atoms): 29 to 47 s each on 16 vCPUs (AMD EPYC).", "RPBE single point on a slab in our DFT code, with a search for lower electronic states, 2 runs (84 to 89 atoms): 37 to 41 s each on 16 vCPUs (AMD EPYC).", "searches for saddles and their ends with a learned potential, and not DFT (89 atoms): 7 s on one shared H100.", "rev-vdW-DF2 force constants of an adsorbate by finite differences in our DFT code (89 atoms): 337 s on 16 vCPUs (AMD EPYC)."]}